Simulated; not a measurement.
{"formula": "Rb3ThPu2S6", "space_group": "C2/m", "property": "orbital make-up of the electronic states", "method": {"name": "r²SCAN+rVV10, with Löwdin's projections of the states", "program": "our DFT code", "known_error": "In our tests on 61 crystals, our DFT code and VASP agreed within 0.05 eV on a centre and 1 point on a share nine times in ten, but another choice of orbitals often changes a share by 10 to 60% of itself, and typically moves a centre by 0.1 eV, or by 0.3 for an early metal's d and 0.7 for a metal's p."}, "notes": ["Our DFT code projects the states on free atoms' orbitals, made orthogonal by Löwdin's method, and our own script averages over energy, so counts and shares are approximate.", "A shell's centre is the mean energy of the middle 80% of its filled states, over all its element's atoms, and its marks are the means around their 10% and 90% points. Its count includes its share of the bonds, so a formally empty shell has one too.", "Energies are from the Fermi level, and states are counted down to −12 eV, or −17 for Rb 4p, Th 6d, Pu 6d and S 3p. A shell may have gaps between its marks, so its centre is a mean and needn't be a level. Weight in a distant band can pull a mark far out, and the centre too.", "In reality the 5f states of Pu are much changed by spin–orbit coupling and by correlation, which are left out, so their figures are only a rough guide.", "Densities of states are of both spins, and are converged to about 5%, except beside narrow peaks and in dips. Those at the Fermi level are averaged over about 0.1 eV, so beside a steep edge they take in its tail.", "The empty d shell of Rb isn't projected on, though those of Ca, Sr and Ba are. So the other atoms' figures take in part of that weight, and can read up to about a fifth higher than they would beside one of those three.", "The rest of the states lies in shells that aren't named, such as most elements' outer s, or in no orbital, as between the atoms. Most metals' empty p shells aren't projected on, so their neighbours' counts and shares take in part of that weight.", "The d shells of Th and Pu are wide enough to take in part of the neighbours' states, so their weight in the filled states and at the Fermi level can be too high.", "The f shell of Th is empty in the free atom, so its count is mixed in from other states, and its weight in the filled states and at the Fermi level depends much on the projection.", "These states are calculated without spin–orbit coupling, which would split Rb 4p, Th 5f and Th 6d.", "The remaining notes are on the crystal's structure and ground state.", "A partly filled 5f shell has several states in r²SCAN, and a calculation can end in one that is up to 0.1 eV per atom above the lowest, with another gap and another ranking of the magnetic orders. In our tests, r²SCAN's volumes for metals with moments on plutonium ran from 6% too small to 10% too large.", "The ground state's moments on plutonium are the spins alone, without the orbital moments that spin–orbit coupling brings. The real moments on plutonium, and their order, may be quite different, and in many such metals they vanish.", "r²SCAN+rVV10 can give a metal moments that are too large, or that the real one lacks, and can choose the wrong order."], "caution": "The crystal's structure or ground state is in some doubt; see the notes after the results.", "values": {"filled_shells": {"Rb 4p": {"electrons_per_atom": 6.0, "centre_eV": -12.67, "lower_mark_eV": -13.3, "upper_mark_eV": -12.4}, "Th 6d": {"electrons_per_atom": 2.3, "centre_eV": null, "lower_mark_eV": null, "upper_mark_eV": -2.9}, "Th 5f": {"electrons_per_atom": 0.6, "centre_eV": -3.46, "lower_mark_eV": -4.3, "upper_mark_eV": -1.9}, "Pu 6d": {"electrons_per_atom": 1.8, "centre_eV": null, "lower_mark_eV": null, "upper_mark_eV": -3.2}, "Pu 5f": {"electrons_per_atom": 5.5, "centre_eV": -0.94, "lower_mark_eV": -2.2, "upper_mark_eV": -0.4}, "S 3p": {"electrons_per_atom": 4.7, "centre_eV": -3.98, "lower_mark_eV": -5.0, "upper_mark_eV": -3.3}}, "states_at_the_fermi_level_per_eV_per_atom": 0.64, "mean_states_per_eV_per_atom_in_ranges_from_the_fermi_level": {"−1.5 to 0 eV": 0.57, "−0.3 to 0 eV": 0.29, "0 to 0.3 eV": 0.44, "0 to 1.5 eV": 0.66}, "shares_at_the_fermi_level_percent": {"Pu 5f": 81, "Pu 6d": 6, "Th 6d": 5, "S 3p": 3, "Th 5f": 2, "the rest": 3}, "states_at_the_fermi_level_per_eV_per_atom_of_its_element": {"Th 6d": 0.41, "Th 5f": 0.13, "Pu 6d": 0.23, "Pu 5f": 3.12, "S 3p": 0.036}}, "structure": {"cell": {"a": 7.231, "b": 12.592, "c": 7.973, "beta": 107.72}, "sites": [["Rb", "2a", 0, 0, 0], ["Rb", "4g", 0, 0.3309, 0], ["Th", "2d", 0, 0.5, 0.5], ["Pu", "4h", 0, 0.1666, 0.5], ["S", "4i", 0.2368, 0, 0.6981], ["S", "8j", 0.2295, 0.3363, 0.6977]], "relaxed_in": "r²SCAN+rVV10", "starting_structure": "a calculated one from the Alexandria database"}, "ground_state": {"method": "r²SCAN+rVV10", "program": "our DFT code", "energy_above_hull_meV_per_atom": 13, "magnetic_order": "ferromagnetic", "kind_of_order_is_decided_in_this_method": false}, "repeats": [{"of": "the analysis of the shells", "report": ["Where the record gives no value, any figure that this repeat has for it isn't a value either.", "Our own script projected VASP's r²SCAN+rVV10 states of our DFT code's structure on free atoms' orbitals, made orthogonal by Löwdin's method, so counts and shares are approximate.", "Filled states per atom, of the shells that this analysis covers, with their centre, and in brackets their mean energies around the 10% and the 90% mark: Rb 4p, 6.0 electrons at −12.72 eV (−13.30 to −12.49); Th 6d, 2.3 electrons at −5.52 eV (−13.77 to −2.82); Th 5f, 0.6 electrons at −3.50 eV (−4.40 to −1.82); Pu 6d, 1.9 electrons at −5.98 eV (−13.89 to −3.02); Pu 5f, 5.5 electrons at −0.95 eV (−2.21 to −0.40); S 3p, 4.7 electrons at −4.04 eV (−5.07 to −3.33).", "Energies are from the Fermi level, and states are counted down to −12 eV, or −17 for Rb 4p, Th 6d, Pu 6d and S 3p. A shell may have gaps between its marks, and a little weight in a distant band can pull either one far out. The d shells of Th and Pu are wide enough to take in part of their neighbours' states, so their counts can be too high. The f shell of Th is empty in the free atom, so what is counted in it is mixed in from other states, and depends much on the projection.", "In reality the 5f states of Pu are much changed by spin–orbit coupling and by correlation, which are left out, so their figures are only a rough guide."]}, {"of": "the analysis of the Fermi level", "report": ["Where the record gives no value, any figure that this repeat has for it isn't a value either.", "Our own script projected VASP's r²SCAN+rVV10 states of our DFT code's structure on free atoms' orbitals, made orthogonal by Löwdin's method, so counts and shares are approximate.", "States at the Fermi level, per eV and per atom of each element: Th 6d 0.458, Th 5f 0.138, Pu 6d 0.295, Pu 5f 2.979 and S 3p 0.037. So the states there are 6% Th 6d, 2% Th 5f, 8% Pu 6d, 78% Pu 5f, 3% S 3p and 4% in other orbitals. The d shells of Th and Pu are wide enough to take in part of their neighbours' states, so their shares can be too high.", "All the states, of both spins, per eV and atom: 0.639 at the Fermi level. Below it they average 0.278 over 0.3 eV and 0.556 over 1.5 eV, and above it 0.504 and 0.714.", "Within 1.5 eV of the Fermi level, and averaged over about 0.1 eV, that density is highest (1.97) at the upper end of that range. Unaveraged, it is under 0.002, as in a gap or a very light band, from about −0.45 to −0.20 eV.", "The empty d shell of Rb isn't projected on, though those of Ca, Sr and Ba are. So the other atoms' figures take in part of that weight, and can read up to about a fifth higher than they would beside one of those three.", "In reality the 5f states of Pu are much changed by spin–orbit coupling and by correlation, which are left out, so their figures are only a rough guide."]}], "notes_on_the_results": {"notes": ["Part of Th 6d lies far down, among the s bands, which pull its lower mark down to −13.7 eV, and can pull its centre too, which comes out at −5.45 eV, so neither is given as a value.", "Part of Pu 6d lies far down, among the s bands, which pull its lower mark down to −13.8 eV, and can pull its centre too, which comes out at −5.95 eV, so neither is given as a value.", "Within 1.5 eV of the Fermi level the density of states, per eV and atom and averaged over about 0.1 eV, is highest (1.81) at the upper end of that range. Unaveraged, it is under 0.002, as in a gap or a very light band, from about −0.44 to −0.19 eV.", "The remaining notes are on the crystal's structure and ground state.", "The magnetic order is undecided, since the lowest states are too close to rank with confidence.", "The ground state's Fermi level lies about 0.1 eV above a gap of about 0.3 eV, with 1 electron between them for every 12 atoms. DFT can miss strong correlation in the 5f bands of plutonium, so the real states at the Fermi level may be quite different."]}, "run_times": {"this_property": ["Our DFT code, r²SCAN+rVV10 single point with density of states (12 atoms, 180 k-points, 1,089-point k-mesh for the density of states, spin-polarised): 6.0 min on 16 vCPUs (Intel Xeon)."]}}